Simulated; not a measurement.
{"step": "RuH(PF3)3* → Ru(PF3)3* + H*", "face": "RuAl(100)", "about": "Part of a network of reactions for the thermal atomic layer deposition of RuAl on itself. The slab was cut from the crystal at rev-vdW-DF2's lattice (a = 2.993 Å), and is 8.8 Å thick, with its lowest 57% of atoms held and Al outermost. In rev-vdW-DF2 it had the lowest surface energy of 8 endings of 5 low-index faces that aren't polar, each in its smallest cell, at chemical potentials midway between those of the film's equilibria with its two neighbouring solids. In rev-vdW-DF2's tests of this slab with Cl, CO and an adatom, a finer k-mesh than the energies' moved an energy of adsorption by up to 0.02 eV (0.9%), a wider cell (where the site was the same) by 0.02 eV (0.9%), and more held layers by 0.02 eV (1.2%), where the percentages are of those energies' mean size.", "method": "Plane-wave PAW DFT in our DFT code. rev-vdW-DF2 made the structures and vibrations, from starts that learned potentials proposed, and r²SCAN+rVV10, optB88-vdW and RPBE are single points on those structures. optB88-vdW is close kin to rev-vdW-DF2, so their agreement shows little, and RPBE has no dispersion, so it binds large fragments too weakly. A star marks what is adsorbed. Each fragment is alone in its cell on a clean face, where a film that grows is crowded and rough. Energies are electronic, with no zero-point energy unless they say so. The slab is Al72Ru54, with its lowest 72 atoms held, in a cell of 1.61 nm² by 27.5 Å, with a dipole correction. Its k-mesh is 2×2 shifted for structures and 3×3 for energies, which are extrapolated from a Gaussian smearing of 0.2 eV. Each energy had a search for lower electronic states. rev-vdW-DF2's also tested for a magnet, and the other methods have spin only where it found one. Wavenumbers are with the slab held still, so by the reduced mass the stretch of a bond to one of its atoms is too low, by up to about half where that atom is much the lighter. Reactants and products are each at their lowest found, and apart, from runs that aren't among those timed here. Atoms count as bonded within 1.22 times the sum of their covalent radii plus 0.1 Å, and hollows of different stacking aren't told apart.", "search": "The learned potential PET-MAD began 18 scans and 40 guesses with the bonds half made, and refined the lowest, which it also tried at 24 other places. Another learned potential climbed from 32 copies of the lowest tops. DFT tried 3 of the lowest paths, and a lower one may exist. Moves between sites and conformers are taken to be faster than the step. One calculator jumped between all these structures, which is the likely cause of any warning on its trajectory's energy.", "known_errors": ["Against 15 barriers of small molecules on Ru, Rh, Ir and NiAl, derived from measurements (three are those of functionals that match molecular beams, one of them RPBE), the mean absolute error was 0.41 eV (46% of the mean size) in rev-vdW-DF2, 0.50 (55%) in r²SCAN+rVV10, 0.35 (39%) in optB88-vdW and 0.16 (18%) in RPBE. On average rev-vdW-DF2 put the 7 from the gas 0.56 eV (77%) too low, the 5 splittings on the surface 0.29 eV (31%) too low and the 3 recombinations 0.28 eV (22%) too high. In rev-vdW-DF2, 29 differences between them of over 0.2 eV (0.87 on average) were 58% off, and 86% had the right sign. So rev-vdW-DF2 missed our pass mark (0.2 eV and 25%, with differences under 50% off and 85% right in sign). RPBE met it. Trends between faces are barely tested. No measured case had a halogen, a precursor or a large ligand, or was on Mo or a silicide.", "In all 26 whole reactions that were checked against tabulated enthalpies (of metal halides, carbonyls and RuO₄), all four methods put the way from the gaseous precursor to the film too far uphill, by a mean 1.6 to 1.9 eV a molecule (47% to 57% of the mean size). Their spread doesn't show this error, and how it's shared among the steps is unknown.", "A random 162 steps were searched again on PET-MAD alone, about three times as hard and from another seed. In rev-vdW-DF2 its top was over 0.1 eV lower (about 14% of a typical barrier) in 24, and that much higher in 11. Only 10 of the lower ones were converged saddles that lead to the products, and those were at most 0.5 eV lower.", "As a test of the program alone, VASP made r²SCAN+rVV10 single points on the same structures for 1099 steps of smaller fragments without spin. Its barriers differed from our DFT code's by a mean 0.004 eV (0.6% of their mean size), and by at most 0.03."], "outcome": "The top is a saddle that was converged on DFT's forces, with a negative curvature along its mode. DFT relaxations from its two sides gave the structures before and after it. Those could stop at 0.05 eV/Å, so either may be a shelf and no true minimum.", "top_above_the_reactants_eV": {"rev-vdW-DF2": 0.62, "r²SCAN+rVV10": 0.67, "optB88-vdW": 0.67, "RPBE": 0.66, "range": "0.05 eV, 8% of their mean size (0.05 eV without RPBE)"}, "reaction_energy_eV": {"rev-vdW-DF2": -0.51, "r²SCAN+rVV10": -0.3, "optB88-vdW": -0.57, "RPBE": -0.57, "range": "0.27 eV, 55% of their mean size (0.27 eV without RPBE)", "signs": "agree"}, "rates": {"about": "By transition-state theory, at kT/h over the highest in free energy of the top and the two sides, with no tunnelling, diffusion or count of equivalent paths. Where two fragments meet, a constant is per site, and is to be multiplied by both coverages. The adsorbate's atoms vibrate harmonically on a rigid slab, with imaginary modes and those under 50 cm⁻¹ raised to that, which understates the entropy of what is loosely bound.", "°C": [200, 300, 400], "forward": {"rev-vdW-DF2_zero_point_change_to_the_top_eV": -0.09, "rev-vdW-DF2_prefactor_over_the_top_at_300_°C_per_s": "1.3e+13", "log10_rate_constant_per_s": {"rev-vdW-DF2": [7.4, 8.5, 9.2], "r²SCAN+rVV10": [6.8, 8.0, 8.8], "optB88-vdW": [6.9, 8.0, 8.8], "RPBE": [6.9, 8.1, 8.9], "range": [0.6, 0.5, 0.4], "range_without_RPBE": [0.6, 0.5, 0.4]}}, "backward": {"rev-vdW-DF2_zero_point_change_to_the_top_eV": -0.05, "rev-vdW-DF2_prefactor_over_the_top_at_300_°C_per_s": "9.9e+12", "log10_rate_constant_per_s": {"rev-vdW-DF2": [1.4, 3.5, 4.9], "r²SCAN+rVV10": [3.1, 4.9, 6.1], "optB88-vdW": [0.2, 2.5, 4.1], "RPBE": [0.4, 2.6, 4.2], "range": [2.9, 2.4, 2.0], "range_without_RPBE": [2.9, 2.4, 2.0]}}}, "in_rev-vdW-DF2": {"apart": {"RuH(PF3)3*": "Ru to 4 Al; P to 1 Al; H to 1 Al", "Ru(PF3)3*": "Ru to 4 Al; P to 1 Al (×2)", "H*": "H to 1 Al"}, "along_the_path": {"before": {"eV_against_the_top_on_the_structures_mesh": -0.3, "parting_Ru1–H14_Å": 1.68, "bonded": "Ru to 4 Al"}, "top": {"eV_against_the_top_on_the_structures_mesh": 0.0, "parting_Ru1–H14_Å": 2.02, "bonded": "Ru to 4 Al; H to 2 Al"}, "after": {"eV_against_the_top_on_the_structures_mesh": -1.07, "parting_Ru1–H14_Å": 3.35, "bonded": "Ru to 4 Al and 1 Ru; P to 1 Al (×2); H to 1 Ru"}}, "at_the_top": {"bonds_to_the_slab_Å": {"Ru1–Al(s)": [2.7, 2.7, 2.87, 2.88], "H14–Al(s)": [1.9, 1.91]}, "own_bonds_Å": {"Ru1–P3": 2.21, "F2–P3": 1.6, "P3–F4": 1.6, "P3–F5": 1.59, "Ru1–P7": 2.21, "F6–P7": 1.6, "P7–F8": 1.59, "P7–F9": 1.6, "Ru1–P11": 2.22, "F10–P11": 1.59, "P11–F12": 1.61, "P11–F13": 1.61}, "bader_charge_e": -1.87, "bader_charges_e": {"Ru1": -0.79, "F2": -0.81, "P3": 2.23, "F4": -0.82, "F5": -0.79, "F6": -0.82, "P7": 2.23, "F8": -0.79, "F9": -0.81, "F10": -0.79, "P11": 2.2, "F12": -0.82, "F13": -0.82}, "work_function_eV": {"clean": 3.39, "with_it": 4.35}, "largest_move_of_a_slab_atom_Å": 0.11, "wavenumbers_cm-1": "953i 18 29 32 38 41 42 68 71 82 84 92 119 168 190 192 204 211 217 278 279 299 322 330 353 355 370 371 483 483 498 735 738 742 758 763 779 785 787 849 911 1028", "structure_Å": "Ru1 0.00 0.00 1.88; F2 3.08 -0.43 3.10; P3 1.79 0.52 3.07; F4 2.59 1.91 2.97; F5 1.60 0.59 4.64; F6 -1.95 -2.57 2.94; P7 -0.56 -1.78 3.06; F8 -0.65 -1.59 4.63; F9 0.38 -3.07 3.12; F10 -1.30 1.33 4.52; P11 -1.37 1.39 2.94; F12 -1.28 3.00 2.86; F13 -2.97 1.32 2.86; H14 1.26 -1.26 0.92; Al(s) -2.22 0.15 0.07; Al(s) -0.14 2.22 0.06; Al(s) 1.95 0.28 0.03; Al(s) -0.27 -1.94 0.03"}}, "notes": ["Whatever has over nine atoms other than H is in a wider cell than the rest. Each energy is taken against its own cell's clean slab."], "run_times": ["a search for a fragment's poses with the learned potential PET-MAD (140 atoms): 1,074 s on 16 vCPUs (AMD EPYC).", "a search for a step's saddles with the learned potential PET-MAD (140 atoms): 1,587 s on 16 vCPUs (AMD EPYC).", "rev-vdW-DF2 search for a saddle and its ends in our DFT code, with the learned potential PET-MAD choosing the steps, 2 runs (140 atoms): 2,149 to 10,548 s each on 16 vCPUs (AMD EPYC, Intel Xeon).", "rev-vdW-DF2 relaxation of a slab in our DFT code (126 atoms): 84 s on 16 vCPUs (AMD EPYC).", "rev-vdW-DF2 single point on a slab in our DFT code, with a search for lower electronic states, 3 runs (126 to 140 atoms): 52 to 525 s each on 16 vCPUs (AMD EPYC).", "r²SCAN+rVV10 single point on a slab in our DFT code, with a search for lower electronic states, 2 runs (126 to 140 atoms): 180 to 325 s each on 16 vCPUs (AMD EPYC).", "optB88-vdW single point on a slab in our DFT code, with a search for lower electronic states, 2 runs (126 to 140 atoms): 81 to 91 s each on 16 vCPUs (AMD EPYC).", "RPBE single point on a slab in our DFT code, with a search for lower electronic states, 2 runs (126 to 140 atoms): 63 to 66 s each on 16 vCPUs (AMD EPYC).", "searches for saddles and their ends with a learned potential, and not DFT (140 atoms): 32 s on one shared H100.", "rev-vdW-DF2 force constants of an adsorbate by finite differences in our DFT code, 3 runs (140 atoms): 568 to 1,703 s each on 16 vCPUs (AMD EPYC, Intel Xeon)."]}